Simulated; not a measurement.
{"formula": "LiSrGaN2", "space_group": "C2/m", "property": "effective masses", "method": {"name": "r²SCAN without spin–orbit coupling or phonons, as the bare bands' conductivity masses, averaged over each edge's carriers at 300 K", "program": "The DFT code and BoltzTraP2 26.3.1", "known_error": "In our tests against HSE06 with spin–orbit coupling, r²SCAN's mean masses were 8% off for the electrons of 12 semiconductors and 13% off for the holes of nine, which were mostly too light."}, "notes": ["A carrier's mass is the harmonic mean over directions.", "The distance to the next band is the least at one k-point, among the states within 0.1 eV of the edge.", "The remaining notes are on the crystal's structure and ground state.", "The gap in r²SCAN is typically 20 to 30% too narrow, by our tests."], "values": {"electron_mass_mₑ": 0.27, "electron_masses_by_direction_mₑ": {"along a": 0.25, "along b": 0.27, "along c": 0.29}, "electron_density_of_states_mass_mₑ": 0.26, "effective_density_of_conduction_states_at_300_K_per_cm3": 3.4e+18, "conduction_bottom_at": "Γ", "distance_to_the_next_conduction_band_eV": 1.04, "hole_mass_mₑ": 2.0, "hole_masses_by_direction_mₑ": {"along b": 1.4, "at 29° from [10−1]": 2.0, "at 9° from [101]": 3.5}, "hole_density_of_states_mass_mₑ": 3.0, "effective_density_of_valence_states_at_300_K_per_cm3": 1.3e+20, "valence_top_at": "Γ", "distance_to_the_next_valence_band_eV": 0.0}, "structure": {"cell": {"a": 6.071, "b": 10.126, "c": 12.654, "beta": 91.32}, "sites": [["Li", "4i", 0.0936, 0, 0.4177], ["Li", "8j", 0.1299, 0.1829, 0.1818], ["Sr", "4g", 0, 0.3193, 0], ["Sr", "4h", 0, 0.3338, 0.5], ["Sr", "4i", 0.4469, 0, 0.243], ["Ga", "4i", 0.1081, 0, 0.9115], ["Ga", "8j", 0.1515, 0.1626, 0.6879], ["N", "4i", 0.2181, 0, 0.066], ["N", "4i", 0.2486, 0, 0.6096], ["N", "8j", 0.1733, 0.178, 0.3502], ["N", "8j", 0.2027, 0.1593, 0.8429]], "relaxed_in": "r²SCAN", "starting_structure": "a measured one from the Crystallography Open Database"}, "ground_state": {"method": "r²SCAN", "program": "dft", "energy_above_hull_meV_per_atom": 0, "magnetic_order": "none"}, "run_times": {"this_property": ["r²SCAN single point with band energies, 6 runs (30 atoms, 32 k-points): from 12 s (bands at 44 k-points) to 46 s (bands at 283 k-points) on 16 vCPUs (AMD EPYC), summing to 3.0 min.", "BoltzTraP2, band interpolation and Boltzmann transport (30 atoms, 7 bands, 672 irreducible k-points): 30 s on 4 vCPUs (AMD EPYC).", "Together these used 49 vCPU-minutes."]}}